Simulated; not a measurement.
{"property": "the equilibrium shape of a monolayer island, and the repulsion between steps, from series of vicinal faces", "crystal": "CoSi₂, in the fluorite structure", "terrace": "(111)", "series": ["Steps on CoSi₂(111), by the step's direction"], "method": "Plane-wave PAW DFT in VASP 6.6.1, in r²SCAN+rVV10, PBEsol, RPBE and LDA, with the datasets Si and Co (made for PBE), a cutoff of 400 eV and 0.3 eV of first-order Methfessel–Paxton smearing, from which the energies are extrapolated to none. In rVV10, b is 11.95. PBEsol relaxed the atoms, keeping their symmetry, until no force passed 0.010 eV/Å, with rough real-space projectors and 9 to 40 k-points in the whole zone. Each method's energy is a single point on that structure, stretched to the method's own bulk lattice, on 46 to 198 k-points in PBEsol and as dense a mesh in the others. Each slab's energy includes a small correction for the truncation of its Ewald sum. The runs have no spin. There is no spin–orbit, zero-point or thermal term. No reconstruction was tried, though some real faces and edges have one. The slabs are about 18 Å thick.", "definitions": "A step's energy is that of a vicinal face, which is a regular staircase of steps one layer high, less that of its terraces, from flat slabs, for each length of step. Where an edge can end in several ways the lowest of those compared counts, with the chemical potentials midway between the pure elements' limits. Elastic and dipolar forces between steps add a strength over the squared width to the lone step's energy. The fit takes that form. Its ± adds in quadrature its standard error, from few points, and its change when the terraces' energy comes from the two flat slabs of the nearest thicknesses in place of a line through all. It leaves out other errors that the points share. These terraces are narrow, and electronic interactions, which can have either sign, may outweigh that term, so a strength isn't resolved if it's within about three errors of zero, or if the energies change little more with the width than in the numerical checks. The ratios and the shape use each step's widest terraces, and not the fit. The shape is Wulff's construction for a large island one layer high at 0 K, from these directions alone. At real temperatures kinks round its corners.", "known_errors": "This method missed our check against eight ratios of step energies from measured island shapes, which are at finite temperature. r²SCAN+rVV10's median error was 14% (PBEsol 12%, LDA 10%, RPBE 21%), against our mark of 5%, and 15% for guessing that all steps are alike. It was within 7% on Cu(111), Cu(100), Al(111) and Pb(111), and 22% high on Pt(111). Those figures are for Al's first slabs, which were 18 Å thick. At 24 Å, with a denser k-mesh and wider smearing, r²SCAN+rVV10's ratio for Al(111) goes from 3% low to 7% low, which puts the wrong step lowest. In PBEsol tests, steps' energies on Cu(111), Cu(100), Ru(0001), Mo(110) and Ir(111) stayed within ±1.5% in slabs 16 to 24 Å thick. Al's were up to 17% higher at 18 Å than at 24 Å with a denser k-mesh and wider smearing. From 24 to 36 Å, four of Al's then stayed within ±3%. One on Ir(110) varied by ±9% from 18 to 30 Å, one on Pb(100) by ±10% from 18 to 24 Å, and one on Pb(111) by ±13% from 18 to 36 Å. On wide terraces of Cu and Ag, a k-mesh 1.7 times as dense each way moved them by 1 to 3%. So a ratio within about 5% of one isn't resolved.", "steps": {"the A step (close-packed, with a square microfacet)": {"vicinal_faces": ["(113)", "(112)", "(335)", "(223)"], "terraces'_widths_in_PBEsol_ang": [5.4, 8.7, 11.9, 15.2], "energies_meV_per_ang": {"r²SCAN+rVV10": [245.9, 227.2, 224.3, 228.9], "PBEsol": [236.5, 221.5, 218.7, 222.7], "RPBE": [226.7, 213.9, 212.0, 215.4], "LDA": [248.7, 233.0, 230.0, 234.0]}, "each_one's_largest_change_in_PBEsol_on_a_thinner_slab_or_a_coarser_k_mesh_meV_per_ang": [2.1, 7.9, 11.8, 17.1], "fitted_lone_step's_energy_meV_per_ang": {"r²SCAN+rVV10": "221.6 ± 5.1", "PBEsol": "216.8 ± 4.9", "RPBE": "210.4 ± 4.6", "LDA": "227.8 ± 5.1"}, "fitted_strength_of_repulsion_meV_ang": {"r²SCAN+rVV10": "677 ± 277", "PBEsol": "553 ± 268", "RPBE": "466 ± 257", "LDA": "579 ± 275"}, "sides_that_symmetry_makes_alike": 3, "share_of_the_island's_outline_percent": {"r²SCAN+rVV10": 11, "PBEsol": 12, "RPBE": 0, "LDA": 13}}, "the B step (close-packed, with a triangular microfacet)": {"vicinal_faces": ["(110)", "(331)", "(221)", "(553)"], "terraces'_widths_in_PBEsol_ang": [4.3, 7.6, 10.8, 14.1], "energies_meV_per_ang": {"r²SCAN+rVV10": [199.5, 174.7, 179.7, 180.2], "PBEsol": [189.4, 168.8, 172.6, 173.1], "RPBE": [151.8, 132.1, 136.0, 137.0], "LDA": [200.9, 180.6, 183.9, 184.2]}, "each_one's_largest_change_in_PBEsol_on_a_thinner_slab_or_a_coarser_k_mesh_meV_per_ang": [5.5, 4.7, 12.4, 15.0], "fitted_lone_step's_energy_meV_per_ang": {"r²SCAN+rVV10": "174.2 ± 7.6", "PBEsol": "168.1 ± 7.4", "RPBE": "131.9 ± 7.2", "LDA": "179.5 ± 7.6"}, "fitted_strength_of_repulsion_meV_ang": {"r²SCAN+rVV10": "442 ± 165", "PBEsol": "375 ± 138", "RPBE": "357 ± 143", "LDA": "375 ± 130"}, "sides_that_symmetry_makes_alike": 3, "share_of_the_island's_outline_percent": {"r²SCAN+rVV10": 49, "PBEsol": 52, "RPBE": 67, "LDA": 51}}, "the open step along [11-2]": {"vicinal_faces": ["(153)", "(132)", "(375)", "(597)"], "terraces'_widths_in_PBEsol_ang": [5.6, 7.5, 9.4, 13.1], "energies_meV_per_ang": {"r²SCAN+rVV10": [222.0, 212.0, 210.2, 210.1], "PBEsol": [215.9, 208.0, 205.8, 206.0], "RPBE": [191.9, 184.9, 182.7, 182.9], "LDA": [227.6, 219.2, 217.3, 217.5]}, "each_one's_largest_change_in_PBEsol_on_a_thinner_slab_or_a_coarser_k_mesh_meV_per_ang": [2.9, 4.1, 8.0, 12.8], "fitted_lone_step's_energy_meV_per_ang": {"r²SCAN+rVV10": "205.5 ± 3.7", "PBEsol": "202.1 ± 3.5", "RPBE": "179.4 ± 3.4", "LDA": "213.5 ± 3.8"}, "fitted_strength_of_repulsion_meV_ang": {"r²SCAN+rVV10": "485 ± 141", "PBEsol": "411 ± 123", "RPBE": "385 ± 116", "LDA": "411 ± 133"}, "sides_that_symmetry_makes_alike": 6, "share_of_the_island's_outline_percent": {"r²SCAN+rVV10": 41, "PBEsol": 36, "RPBE": 33, "LDA": 36}}}, "lowest_step": {"r²SCAN+rVV10": "the B step (close-packed, with a triangular microfacet)", "PBEsol": "the B step (close-packed, with a triangular microfacet)", "RPBE": "the B step (close-packed, with a triangular microfacet)", "LDA": "the B step (close-packed, with a triangular microfacet)"}, "ratios_of_energies_to_that_of_the B step (close-packed, with a triangular microfacet)": {"the A step (close-packed, with a square microfacet)": {"r²SCAN+rVV10": 1.27, "PBEsol": 1.29, "RPBE": 1.57, "LDA": 1.27}, "the open step along [11-2]": {"r²SCAN+rVV10": 1.17, "PBEsol": 1.19, "RPBE": 1.34, "LDA": 1.18}}, "island's_greatest_width_divided_by_its_least": {"r²SCAN+rVV10": 1.05, "PBEsol": 1.06, "RPBE": 1.07, "LDA": 1.06}, "bulk_lattices_ang": {"r²SCAN+rVV10": {"a": 5.307}, "PBEsol": {"a": 5.313}, "RPBE": {"a": 5.385}, "LDA": {"a": 5.287}}, "doubts": ["Some of these results are doubtful; see the notes after them."], "notes_on_the_results": {"doubts": ["Of the (221) face: The thinner slab moves PBEsol's dipole of 0.135 debye by 0.045, so the dipoles are only rough.", "Of the (553) face: The thinner slab moves PBEsol's dipole of 0.135 debye by 0.070, so the dipoles are only rough.", "Of the (597) face: The thinner slab moves PBEsol's dipole of 0.259 debye by 0.079, so the dipoles are only rough."]}, "run_times": ["r²SCAN+rVV10 fit of a bulk lattice, in VASP, 3 runs (2 to 3 atoms): 133 to 2,502 s each on 16 vCPUs (AMD EPYC, Intel Xeon).", "PBEsol fit of a bulk lattice, in VASP, 3 runs (2 to 3 atoms): 43 to 775 s each on 16 vCPUs (AMD EPYC).", "RPBE fit of a bulk lattice, in VASP, 3 runs (2 to 3 atoms): 58 to 839 s each on 16 vCPUs (AMD EPYC).", "LDA fit of a bulk lattice, in VASP, 3 runs (2 to 3 atoms): 46 to 757 s each on 16 vCPUs (AMD EPYC).", "PBEsol relaxation of a slab, in VASP, 20 runs (9 to 30 atoms): 92 to 1,016 s each on 16 vCPUs (AMD EPYC, Intel Xeon).", "r²SCAN+rVV10 single point of a slab, in VASP, 21 runs (9 to 30 atoms): 129 to 1,625 s each on 16 vCPUs (AMD EPYC, Intel Xeon).", "PBEsol single point of a slab, in VASP, 26 runs (9 to 30 atoms): 120 to 810 s each on 16 vCPUs (AMD EPYC, Intel Xeon).", "RPBE single point of a slab, in VASP, 12 runs (9 to 30 atoms): 90 to 745 s each on 16 vCPUs (AMD EPYC, Intel Xeon).", "LDA single point of a slab, in VASP, 12 runs (9 to 30 atoms): 70 to 670 s each on 16 vCPUs (AMD EPYC, Intel Xeon).", "PBEsol relaxation of a slab, in VASP, 58 runs (31 to 124 atoms): 179 to 4,449 s each on 32 vCPUs (AMD EPYC, Intel Xeon).", "r²SCAN+rVV10 single point of a slab, in VASP, 63 runs (31 to 124 atoms): 119 to 22,241 s each on 32 vCPUs (AMD EPYC, Intel Xeon).", "PBEsol single point of a slab, in VASP, 88 runs (31 to 124 atoms): 321 to 18,127 s each on 32 vCPUs (AMD EPYC, Intel Xeon).", "RPBE single point of a slab, in VASP, 30 runs (40 to 124 atoms): 571 to 10,102 s each on 32 vCPUs (AMD EPYC, Intel Xeon).", "LDA single point of a slab, in VASP, 30 runs (40 to 124 atoms): 564 to 9,191 s each on 32 vCPUs (AMD EPYC, Intel Xeon).", "PBEsol relaxation of a slab, in VASP, which ended unfinished, 2 runs (82 to 122 atoms): 4,029 to 7,262 s each on 32 vCPUs (AMD EPYC)."]}